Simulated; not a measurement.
{"formula": "CoCl2·H2O", "space_group": "Pna2_1", "property": "magnetic ground state among collinear orders", "method": {"name": "r²SCAN+U+rVV10 (U = 2.3 eV on Co)", "program": "dft", "known_error": "On oxides and halides with a U in our tests, it told rightly whether a magnet has a net moment or is an antiferromagnet in 158 of 184, missed measured ordered moments by 0.3 μB on average, and gave an order to 10 of 11 that really have none. Its competing phases and elements may have used one too. Put on one zero, their energies agreed within 0.13 meV per atom in nine of ten, but about one magnetic run in fifty ended in another state."}, "notes": ["The moments are spins alone, and a site's is that within a sphere whose radius is about 0.4 of its atom's shortest bond.", "A label such as Cl2 counts that element's sites, in the structure's order.", "In our tests on five chlorides and bromides, the gap in r²SCAN with a U was up to 1.5 eV too narrow.", "With a U, an order of the d orbitals can distort a crystal far more than it really does."], "caution": "Some of these results are doubtful; see the notes after them.", "values": {"magnetic_order": "antiferromagnetic", "kind_of_order_is_decided_in_this_method": true, "net_moment_μB_per_formula_unit": 0.0, "site_moments_μB": {"Co": [2.55, -2.55], "Cl2": [0.06, -0.06], "Cl1": [0.09, -0.09]}, "list_of_orders": [{"order": "the ground state's order (spins opposed in none of the Co–Co pairs at 3.50 Å, none at 3.62 Å, none at 5.91 Å and all at 5.97 Å)", "energy_meV_per_magnetic_atom": -0.7}, {"order": "spins opposed in none of the Co–Co pairs at 3.50 Å, none at 3.62 Å, all at 5.91 Å and half at 5.97 Å", "energy_meV_per_magnetic_atom": -0.6}, {"order": "parallel spins", "energy_meV_per_magnetic_atom": 0}, {"order": "spins opposed in none of the Co–Co pairs at 3.50 Å, half at 3.62 Å, half at 5.91 Å and half at 5.97 Å", "energy_meV_per_magnetic_atom": 0.8}, {"order": "spins opposed in all of the Co–Co pairs at 3.50 Å, half at 3.62 Å, half at 5.91 Å and half at 5.97 Å", "energy_meV_per_magnetic_atom": 5.0}]}, "structure": {"cell": {"a": 8.766, "b": 11.14, "c": 3.503}, "sites": [["Co", "4a", 0.179, 0.0206, 0], ["O", "4a", 0.1646, 0.6513, 0.4928], ["H", "4a", 0.0549, 0.6402, 0.5158], ["H", "4a", 0.1899, 0.7362, 0.5119], ["Cl", "4a", 0.0316, 0.1281, 0.4977], ["Cl", "4a", 0.1892, 0.4101, 0.0025]], "relaxed_in": "r²SCAN+U+rVV10 (U = 2.3 eV on Co)", "starting_structure": "a measured one from the Crystallography Open Database"}, "ground_state": {"method": "r²SCAN+U+rVV10", "program": "dft", "energy_above_hull_meV_per_atom": 0}, "notes_on_the_results": {"notes": ["By their coarse meshes of k-points, the list's energies can be several meV off.", "The crystal's relaxation began in space group Pnma with 24 atoms in the primitive cell, and didn't keep that symmetry.", "Spins are parallel out to 5.91 Å, and opposed in all of the Co–Co pairs at 5.97 Å and in none at 6.14 Å. The spins form alternating (010) layers, 5.6 Å apart.", "This is the lowest state found from 16 collinear starts. The list's distances and energies, per Co, are from rougher runs with fewer k-points, on the structure relaxed from parallel spins. With the full k-points, and relaxed only where that promised a gain, this state lies 0.7 meV per Co below parallel spins. Relaxing this order promised next to no gain, so its structure is the one to which the parallel start relaxed. The list leaves out further states, from +1.7 up.", "The electrons with a U may settle in several states, and this is the lowest that a search found in this cell. The orbitals with a U have less symmetry than the starting structure, and the atoms were free to follow."]}}